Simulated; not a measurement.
{"formula": "InAl2As3", "space_group": "Cc", "property": "effective masses", "method": {"name": "r²SCAN+rVV10 without spin–orbit coupling or phonons, as the bare bands' conductivity masses, averaged over each edge's carriers at 300 K", "program": "The DFT code and BoltzTraP2 26.3.1", "known_error": "In our tests against HSE06 with spin–orbit coupling, r²SCAN's mean masses were 8% off for the electrons of 12 semiconductors and 13% off for the holes of nine, which were mostly too light."}, "notes": ["A carrier's mass is the harmonic mean over directions.", "The distance to the next band is the least at one k-point, among the states within 0.1 eV of the edge.", "Spin–orbit coupling on its heavy atoms can change the masses markedly.", "The remaining notes are on the crystal's structure and ground state.", "The gap in r²SCAN+rVV10 is typically 20 to 30% too narrow, by our tests."], "structure": {"cell": {"a": 7.094, "b": 12.305, "c": 7.089, "beta": 109.35}, "sites": [["In", "4a", 0, 0.0863, 0], ["Al", "4a", 0.0007, 0.2534, 0.5007], ["Al", "4a", 0.0005, 0.4172, 1.0001], ["As", "4a", 0.1076, 0.4178, 0.3676], ["As", "4a", 0.1329, 0.2605, 0.8694], ["As", "4a", 0.1367, 0.0926, 0.3902]], "relaxed_in": "r²SCAN+rVV10", "starting_structure": "a calculated one from the Alexandria database"}, "values": {"electron_mass_mₑ": 0.26, "electron_masses_by_direction_mₑ": {"along b": 0.21, "at 31° from the normal to the bc plane": 0.23, "at 31° from c": 0.36}, "electron_density_of_states_mass_mₑ": 0.35, "effective_density_of_conduction_states_at_300_K_per_cm3": 5.2e+18, "conduction_bottom_at": "Γ", "distance_to_the_next_conduction_band_eV": 0.23, "hole_mass_mₑ": 0.52, "hole_masses_by_direction_mₑ": {"at 15° from the normal to the ab plane": 0.38, "at 15° from a": 0.55, "along b": 0.76}, "hole_density_of_states_mass_mₑ": 1.4, "effective_density_of_valence_states_at_300_K_per_cm3": 4e+19, "valence_top_at": "Γ", "distance_to_the_next_valence_band_eV": 0.0}, "ground_state": {"method": "r²SCAN+rVV10", "program": "dft", "energy_above_hull_meV_per_atom": 3, "magnetic_order": "none"}, "run_times": {"this_property": ["r²SCAN+rVV10 single point with band energies, 6 runs (12 atoms, 36 k-points): from 14 s (bands at 64 k-points) to 43 s (bands at 320 k-points) on 16 vCPUs (AMD EPYC), summing to 3.1 min.", "BoltzTraP2, band interpolation and Boltzmann transport (12 atoms, 5 bands, 705 irreducible k-points): 23 s on 4 vCPUs (AMD EPYC).", "Together these used 51 vCPU-minutes."]}}